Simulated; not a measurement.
{"formula": "FeRuPt6", "space_group": "C2/m", "property": "relaxed structure and formation energy", "method": {"name": "r²SCAN", "program": "our DFT code", "known_error": "On magnetic metals in our tests, it missed measured formation enthalpies by 0.08 eV per atom and volumes by 2% on average. Its competing phases and elements may have used any of our builds. Put on one zero, their energies agreed within 0.13 meV per atom in nine of ten, but about one magnetic run in fifty ended in another state."}, "notes": ["A learned potential took the relaxation's first steps, and DFT finished it. No distortion of lower symmetry was looked for, except any that an order of spins or orbitals brings, so the crystal may be unstable against one.", "The values with spin–orbit coupling rest on a further run, with no atom moved and the spins started along c. All the others leave it out. In our tests on six compounds, our DFT code and VASP differed by 0.01 eV per atom on average in the coupling's effect on the formation energy.", "The hull is built from a list of measured and predicted phases of these elements, in the same method. Most of those were relaxed by a learned potential and then loosely by DFT, which in a few left the potential's cell as it was.", "In our tests the cohesive energies of 22 transition metals missed by 0.4 eV per atom on average, and a compound carries its elements' errors in proportion.", "The states at the Fermi level are averaged over about 0.1 eV.", "A label such as Pt1 counts that element's sites, in the structure's order.", "The formation energy is relative to ferromagnetic bcc Fe, hcp Ru and fcc Pt.", "Our list of phases has no other structure of this formula, so none was compared.", "r²SCAN puts the magnetic metals Cr, Fe and Co too low in energy beside many of their compounds, so one that has been made can seem unstable, most of all where that element is among its competing phases. In our tests, the formation energies of CoSb, Co₂P, Zr₂Co, HfCo₂, FeGe, FeSi and Cr₃Si lay about 0.1 to 0.2 eV per atom above measured ones, but those of Pt's alloys with Cr or Fe (CrPt₃, FePt, FePt₃ and Fe₃Pt) lay about as far below.", "The magnetic orders were compared without spin–orbit coupling, which is strong on Ru, and can change which is lowest.", "r²SCAN can give a metal moments that are too large, or that the real one lacks, and can choose the wrong order."], "values": {"formation_energy_eV_per_atom": -0.116, "energy_above_hull_meV_per_atom": 63, "cohesive_energy_eV_per_atom": 5.75, "band_gap_eV": 0.0, "states_at_fermi_level_per_eV_per_atom": 0.81, "unenhanced_sommerfeld_coefficient_mJ_per_K2_per_mol_of_atoms": 1.9, "density_g_per_cm3": 18.6, "volume_Å3_per_atom": 14.82, "magnetic_order": "antiferromagnetic", "kind_of_order_is_decided_in_this_method": true, "net_moment_μB_per_formula_unit": 0.0, "formation_energy_with_spin_orbit_eV_per_atom": -0.104, "band_gap_with_spin_orbit_eV": 0.0, "states_at_fermi_level_with_spin_orbit_per_eV_per_atom": 0.88, "dimensions_of_bonding": 3, "is_polar": false, "nearest_neighbours_Å": {"Fe–Pt": 2.72, "Ru–Pt": 2.74}, "neighbours": {"Fe": "12 Pt at 2.72 to 2.78 Å [cuboctahedron]", "Ru": "12 Pt (2 at 2.74, 2 at 2.76 and 8 at 2.77 Å) [cuboctahedron]", "Pt1": "1 Fe at 2.75 Å, 8 Pt (2 at 2.75, 4 at 2.76 and 2 at 2.79 Å) and 3 Ru (1 at 2.76 and 2 at 2.77 Å) [cuboctahedron]", "Pt2": "3 Fe (1 at 2.74 and 2 at 2.78 Å), 8 Pt (2 at 2.74, 5 at 2.75 and 1 at 2.76 Å) and 1 Ru at 2.74 Å [cuboctahedron]", "Pt3": "2 Fe at 2.72 Å, 8 Pt (3 at 2.75, 3 at 2.76 and 2 at 2.79 Å) and 2 Ru at 2.77 Å [cuboctahedron]"}, "shortest_distances_of_other_pairs_Å": {"Fe–Ru": 3.87, "Fe–Fe": 3.9, "Ru–Ru": 3.9}, "lowest_mixture_of_other_formulas": [{"formula": "FePt5", "space_group": "Cmmm", "share_of_atoms": 0.75, "formation_energy_eV_per_atom": -0.225, "structure_is_from": "OQMD"}, {"formula": "RuPt", "space_group": "P4/nmm", "share_of_atoms": 0.25, "formation_energy_eV_per_atom": -0.037, "structure_is_from": "Alexandria"}], "energy_above_that_mixture_meV_per_atom": 63}, "structure": {"cell": {"a": 8.76, "b": 3.895, "c": 7.747, "beta": 116.26}, "sites": [["Fe", "2a", 0, 0, 0], ["Ru", "2c", 0, 0, 0.5], ["Pt", "4i", 0.2486, 0, 0.3734], ["Pt", "4i", 0.2467, 0, 0.8742], ["Pt", "4i", 0.4998, 0, 0.7546]], "relaxed_in": "r²SCAN", "before_relaxation": {"source": "a calculated one from the Alexandria database", "space_group": "C2/m", "cell": {"a": 8.829, "b": 3.912, "c": 7.792, "beta": 116.23}, "sites": [["Fe", "2a", 0, 0, 0], ["Ru", "2c", 0, 0, 0.5], ["Pt", "4i", 0.2486, 0, 0.3731], ["Pt", "4i", 0.2496, 0, 0.8764], ["Pt", "4i", 0.4998, 0, 0.7522]]}}, "run_times": {"relaxation_and_ground_state": ["The learned potential PET-OMat, first guess at the structure, which DFT may not use (8 atoms): 7 s on 4 vCPUs (AMD EPYC).", "Our DFT code, r²SCAN single point, 8 runs (8 atoms): from 14 s (288 k-points, light settings) to 31 s (288 k-points, spin-polarised, light settings) on 4 vCPUs (AMD EPYC), summing to 3.3 min.", "Our DFT code, r²SCAN single point, 15 runs (spin-polarised): from 11 s (8 atoms, 384 k-points, light settings) to 1.9 min (16 atoms, 480 k-points) on 16 vCPUs (AMD EPYC), summing to 10 min.", "Our DFT code, r²SCAN relaxation (8 atoms, 375 k-points, spin-polarised, 10 steps): 4.8 min on 16 vCPUs (AMD EPYC).", "Our DFT code, r²SCAN relaxation, 3 runs (spin-polarised): from 19 s (8 atoms, 375 k-points, 6 steps) to 47 s (16 atoms, 200 k-points, 5 steps) on 16 vCPUs (AMD EPYC), summing to 93 s.", "Our DFT code, r²SCAN single point with band energies, 2 runs (16 atoms, 480 k-points, bands at 269 k-points, spin-polarised): 2.0 to 2.2 min each on 16 vCPUs (AMD EPYC).", "Our DFT code, r²SCAN single point with density of states (16 atoms, 84 k-points, 672-point k-mesh for the density of states, spin-polarised): 49 s on 16 vCPUs (AMD EPYC).", "Our DFT code, r²SCAN+SOC single point with density of states (16 atoms, 84 k-points, 672-point k-mesh for the density of states): 2.8 min on 16 vCPUs (AMD EPYC).", "Together these used 6.7 vCPU-hours."]}}